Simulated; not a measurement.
{"title": "Ligand exchange on a hydrogen-ended face, on Si(100)-(2×1), with one H on each dimer atom: SiMe₃(OMe) binds at Si–H and loses OMe as MeOH", "sort": "ligand exchange on a hydrogen-ended face", "process": "Steps of this sort occur in an inhibitor's adsorption for area-selective deposition. These molecules and this surface are one of many combinations that were calculated for comparison, and need not be a working process.", "equation": "Si–H* + SiMe₃(OMe) → Si–SiMe₃* + MeOH", "notation": "A star marks what is bound to the surface. Me is methyl and OMe is methoxo.", "surface": "Si(100)-(2×1), with one H on each dimer atom", "molecules": ["SiMe₃(OMe), methoxytrimethylsilane", "MeOH, methanol"], "series": [{"series": "on several surfaces: SiMe₃(OMe) binds at X–H and loses OMe as MeOH", "what_changes": "the surface", "here": "Si(100)-(2×1), with one H on each dimer atom"}, {"series": "on Si(100)-(2×1), with one H on each dimer atom: SiMe₃L binds at Si–H and loses L as HL", "what_changes": "the ligand L", "here": "OMe"}, {"series": "on Si(100)-(2×1), with one H on each dimer atom: a precursor of Si binds at Si–H and loses OMe as MeOH", "what_changes": "the rest of the precursor", "here": "SiMe₃(OMe)"}], "method": {"slab": "The slab was cut from the bulk crystal, with 7 atomic layers and an H-capped back. The lowest 2 layers and their H are held. The cell has r²SCAN+rVV10's own lattice constants. This is the flat monohydride, whereas a wafer that was last cleaned in HF is rougher and richer in H. For this record DFT relaxed all but the 32 held atoms of the slab's 80 (Si₅₆H₂₄), in a periodic cell of 10.87 by 10.87 Å at 90° (1.18 nm²) that is 27.5 Å high.", "dft": "Plane-wave PAW DFT in our DFT code, with a cutoff of 540 eV (around which the plane waves fade out), a 2×2 mesh of k-points shifted from Γ by 0.5 and 0.5 of a step, Gaussian smearing of 0.01 eV and a dipole correction. Each gas is one molecule in a box, at the same cutoff. Structures were converged on r²SCAN+rVV10's own forces, to 0.03 eV/Å unless a doubt says otherwise, by our optimiser, in which a learned potential only chooses the next point. Each energy is then a single point with a search for lower electronic states, magnetic ones included. The values in HSE06-D3(BJ), rev-vdW-DF2, RPBE and ωB97M-V are such single points on r²SCAN+rVV10's structures, and not those methods' own minima or saddles. RPBE has no dispersion term, so can put a state that dispersion binds, as it does a large adsorbed molecule, far too high.", "search": "Paths were searched with the potential PET-MAD (PET-MAD-S 1.6, learned from r²SCAN without spin), with D3(BJ) added. From 1 choice of reacting atoms it relaxed 224 poses with the bonds half made, tried to climb from 37 of them to saddles, and drove the bonds from 20 other starts, and found 18 paths, repeats included. A second learned potential made 178 further searches for saddles and relaxed 200 poses of the adsorbed gas. 3 of the lowest paths were then tried in DFT. The record gives one that runs downhill from the gas if there is one, and otherwise the lowest, preferring those without side reactions. Each saddle has a negative curvature in DFT, and was followed down on both sides. A lower path, or another reaction altogether, may exist. Any barrier between the gas and the path's start wasn't searched for in DFT.", "clusters": "A value “on a cluster” is the slab's in ωB97M-V, plus the named method's less ωB97M-V's on C4H22OSi5, which is cut from each structure around the reacting atoms, with H on its 8 cut bonds. A gas is its own cluster. Those runs are our DFT code's, all-electron and scalar-relativistic, with the functionals in x2c-TZVPPall with added diffuse functions, and with no counterpoise correction. CCSD(T) is on restricted Hartree–Fock orbitals, with a frozen core and frozen natural orbitals, in x2c-TZVPPall, and MP2 adds the step to x2c-QZVPPall with diffuse functions, without extrapolating. Whatever the cluster leaves out, such as most of a molecule's binding by dispersion, stays the hybrid's. As a test of the cut, the change from r²SCAN+rVV10 to ωB97M-V in the barrier differs by 0.03 eV between cluster and slab, or 1% of that value.", "zero_point_terms": "They are harmonic, from the vibrations of 11 atoms at and around the reacting bonds, with all the others held. Each is for r²SCAN+rVV10's own states, and needn't suit a method whose value is between others. None is given for a value whose free molecule isn't wholly among those atoms.", "warnings": "The optimiser's points go through the program's interface for dynamics, which can warn of a trajectory's energy whenever the search jumps to an unrelated structure. A real change of electronic state at a given structure shows against its single point, and is then listed as a doubt."}, "known_errors": ["This sort of step hasn't been checked against measurements. Where 17 of our saddles' energies from the gas were set against experiments, mostly for small molecules on silicon and metals, r²SCAN+rVV10 was off by 0.38 eV on average (70% of their mean size), and too low in 16. On the same structures the error was 0.30 eV (55%) in rev-vdW-DF2, 0.28 eV (51%) in RPBE.", "In 97 random steps of this kind, searched with one potential, a second search with twice the tries found a path more than 0.1 eV lower, or one with no barrier, in 16, where barriers averaged 0.9 eV. Three slower ones hadn't ended, and neither search can find a mechanism that wasn't among its routes.", "On our structures, mostly of non-metals, VASP's single points repeated 133 of r²SCAN+rVV10's barriers to 0.008 eV on average (1% of their mean size), and 159 reaction energies to 0.012 eV (1%). A finer k-mesh moved such values by under 0.01 eV on average (under 1%), and by 0.17 eV at most.", "Energies are electronic ones, extrapolated to no smearing, with no zero-point, thermal or entropy terms and no spin–orbit coupling. They hold for this slab and coverage, and the slab's size wasn't varied for this case."], "reacting_bonds": {"site_and_mechanism": "at a SiH bonded to three Si, with that group's own hydrogen", "bonds_to_form": ["H79–O95", "Si81–Si55"], "bonds_to_break": ["Si55–H79", "Si81–O95"]}, "outcome": "One saddle was found on the path.", "values": [{"quantity": "barrier", "definition": "The energy of the saddle less that of the path's start.", "eV": {"r²SCAN+rVV10": 1.98, "CCSD(T) on a cluster": 2.11, "HSE06-D3(BJ)": 1.85, "rev-vdW-DF2": 1.88, "RPBE": 2.21, "ωB97M-V": 2.08}, "agreement": "The slab's 4 methods with dispersion span 0.23 eV, or 12% of r²SCAN+rVV10's value.", "zero_point_term_to_add_eV": {"r²SCAN+rVV10": 0.04}}, {"quantity": "saddle's energy from the gas", "definition": "The energy of the saddle less that of the reactants apart. It's negative where the saddle lies below the gas's level.", "eV": {"r²SCAN+rVV10": 1.64, "CCSD(T) on a cluster": 1.69, "HSE06-D3(BJ)": 1.4, "rev-vdW-DF2": 1.53, "RPBE": 2.51, "ωB97M-V": 1.65}, "agreement": "The slab's 4 methods with dispersion agree on the sign, and span 0.25 eV, or 15% of r²SCAN+rVV10's value. RPBE, without dispersion, has the same sign as r²SCAN+rVV10."}, {"quantity": "reverse barrier", "definition": "The energy of the saddle less that of the path's end.", "eV": {"r²SCAN+rVV10": 1.25, "CCSD(T) on a cluster": 1.38, "HSE06-D3(BJ)": 1.28, "rev-vdW-DF2": 1.2, "RPBE": 1.3, "ωB97M-V": 1.31}, "agreement": "The slab's 4 methods with dispersion span 0.11 eV, or 9% of r²SCAN+rVV10's value.", "zero_point_term_to_add_eV": {"r²SCAN+rVV10": -0.03}}, {"quantity": "largest rise", "definition": "Each method's own largest rise from one state to a later one, between the reactants and the products, among the states that it calculated. In r²SCAN+rVV10 it's from the path's start to the saddle.", "eV": {"r²SCAN+rVV10": 1.98, "CCSD(T) on a cluster": 2.11, "HSE06-D3(BJ)": 1.85, "rev-vdW-DF2": 1.88, "RPBE": 2.51, "ωB97M-V": 2.08}, "agreement": "The slab's 4 methods with dispersion span 0.23 eV, or 12% of r²SCAN+rVV10's value.", "zero_point_term_to_add_eV": {"r²SCAN+rVV10": 0.04}}, {"quantity": "adsorption energy", "definition": "The energy of the path's start less that of the reactants apart. It's negative where the gas binds, before it reacts. Only places near the reacting sites were searched.", "eV": {"r²SCAN+rVV10": -0.34, "CCSD(T) on a cluster": -0.42, "HSE06-D3(BJ)": -0.45, "rev-vdW-DF2": -0.35, "RPBE": 0.3, "ωB97M-V": -0.43}, "agreement": "The slab's 4 methods with dispersion agree on the sign, and span 0.11 eV, or 32% of r²SCAN+rVV10's value. RPBE, without dispersion, has the opposite sign to r²SCAN+rVV10."}, {"quantity": "reaction energy", "definition": "The energy of the products apart less that of the reactants apart. It's negative where the step releases energy. The surface after was relaxed from this path's end, and may not be in its lowest form.", "eV": {"r²SCAN+rVV10": 0.67, "CCSD(T) on a cluster": 0.6, "HSE06-D3(BJ)": 0.35, "rev-vdW-DF2": 0.57, "RPBE": 0.95, "ωB97M-V": 0.64}, "agreement": "The slab's 4 methods with dispersion agree on the sign, and span 0.32 eV, or 48% of r²SCAN+rVV10's value. RPBE, without dispersion, has the same sign as r²SCAN+rVV10."}, {"quantity": "reaction energy before anything leaves", "definition": "The energy of the path's end less that of the reactants apart.", "eV": {"r²SCAN+rVV10": 0.39, "CCSD(T) on a cluster": 0.31, "HSE06-D3(BJ)": 0.12, "rev-vdW-DF2": 0.33, "RPBE": 1.22, "ωB97M-V": 0.35}, "agreement": "The slab's 4 methods with dispersion agree on the sign, and span 0.27 eV, or 69% of r²SCAN+rVV10's value. RPBE, without dispersion, has the same sign as r²SCAN+rVV10."}, {"quantity": "desorption energy of what leaves", "definition": "The energy of the products apart less that of the path's end. It includes the surface's relaxation afterwards, and no barrier to it was searched for.", "eV": {"r²SCAN+rVV10": 0.28, "CCSD(T) on a cluster": 0.29, "HSE06-D3(BJ)": 0.24, "rev-vdW-DF2": 0.23, "RPBE": -0.27, "ωB97M-V": 0.29}, "agreement": "The slab's 4 methods with dispersion agree on the sign, and span 0.06 eV, or 21% of r²SCAN+rVV10's value. RPBE, without dispersion, has the opposite sign to r²SCAN+rVV10."}], "notes": ["A separate search over sites and conformers found no product of this equation alone that lies more than 0.05 eV below this path's.", "No rate is given, since the barrier or the vibrations that were calculated don't support one.", "HSE06-D3(BJ)'s values are less sure, since the program warned of the saddle (dispersion reference change)."], "states": {"about": "All of these are r²SCAN+rVV10's, unless a key names another method. An atom's number is its place in the cell, and a bonded neighbour is any atom within about 1.3 times the sum of the covalent radii, which at a saddle can be a mere contact. Energies count from the surface before the step, with any arriving gas far away. An imaginary wavenumber is from DFT's curvature along a direction that the optimiser's model gave, so its size is a lower limit. Stiff vibrations are the harmonic ones above 1300 cm⁻¹, of the atoms around the reacting bonds alone. Bader's charges are left out where their basins were doubtful, and on a slab with covalent bonds between like atoms, where their signs can mislead. Löwdin's are on another scale, and are too positive by the electrons that their orbitals miss, as their mean shows. A slab's gap and edges are those of the whole thin slab at its k-points, surface states and underside included, so they aren't the material's own. Those points omit Γ, so they can overstate even the slab's gap, and serve only to compare states. Where a molecule has no bound empty level, its LUMO is a state of its box. The dipole is the whole cell's, and is positive where its positive end is on top.", "in_order": [{"state": "the surface before the step", "is": "a minimum", "lengths_Å": {"Si55–H79": 1.49}, "stiff_vibrations_per_cm": [2159], "bonded_neighbours_Å": {"Si55": "H79 1.49, Si42 2.36, Si47 2.36, Si54 2.41", "H79": "Si55 1.49"}, "loewdin_charges_e": {"Si55": 0.15, "H79": -0.04, "mean of all atoms": 0.04}, "gap_eV": {"r²SCAN+rVV10": 1.69, "HSE06-D3(BJ)": 2.12}, "band_edges_from_the_vacuum_eV": {"r²SCAN+rVV10": {"highest_filled": -5.24, "lowest_empty": -3.56}, "HSE06-D3(BJ)": {"highest_filled": -5.49, "lowest_empty": -3.37}}, "dipole_e_Å": 0.04}, {"state": "the arriving gas", "is": "a molecule of SiC₄H₁₂O", "lengths_Å": {"Si81–O95": 1.65}, "bonded_neighbours_Å": {"Si81": "O95 1.65, C82 1.86, C86 1.87, C90 1.87", "O95": "C94 1.41, Si81 1.65"}, "loewdin_charges_e": {"Si81": 1.44, "O95": -0.6, "mean of all atoms": 0.04}, "homo_lumo_gap_eV": {"r²SCAN+rVV10": 6.26, "HSE06-D3(BJ)": 6.7}}, {"state": "the path's start", "is": "a minimum", "energy_eV": -0.34, "lengths_Å": {"H79–O95": 2.45, "Si81–Si55": 4.4, "Si55–H79": 1.49, "Si81–O95": 1.66}, "stiff_vibrations_per_cm": [2198], "bonded_neighbours_Å": {"Si55": "H79 1.49, Si42 2.35, Si47 2.36, Si54 2.41", "H79": "Si55 1.49", "Si81": "O95 1.66, C82 1.86, C90 1.87, C86 1.87", "O95": "C94 1.41, Si81 1.66"}, "loewdin_charges_e": {"Si55": 0.14, "H79": -0.05, "Si81": 1.42, "O95": -0.59, "mean of all atoms": 0.04}, "gap_eV": {"r²SCAN+rVV10": 1.68, "HSE06-D3(BJ)": 2.12}, "dipole_e_Å": 0.09}, {"state": "the saddle", "is": "a saddle", "energy_eV": 1.64, "lengths_Å": {"H79–O95": 0.99, "Si81–Si55": 2.83, "Si55–H79": 2.29, "Si81–O95": 1.93}, "angles_deg": {"Si55–H79–O95": 124, "Si81–O95–H79": 106, "H79–Si55–Si81": 55, "O95–Si81–Si55": 74}, "imaginary_wavenumber_per_cm": 99, "stiff_vibrations_per_cm": [3295], "bonded_neighbours_Å": {"Si55": "Si47 2.37, Si42 2.40, Si54 2.42, Si81 2.83", "H79": "O95 0.99", "Si81": "C86 1.87, C82 1.88, C90 1.90, O95 1.93, Si55 2.83", "O95": "H79 0.99, C94 1.46, Si81 1.93"}, "loewdin_charges_e": {"Si55": -0.2, "H79": 0.39, "Si81": 1.19, "O95": -0.44, "mean of all atoms": 0.04}, "gap_eV": {"r²SCAN+rVV10": 1.68, "HSE06-D3(BJ)": 2.11}, "dipole_e_Å": 0.51}, {"state": "the path's end", "is": "a minimum", "energy_eV": 0.39, "lengths_Å": {"H79–O95": 0.96, "Si81–Si55": 2.37, "Si55–H79": 4.4, "Si81–O95": 3.47}, "stiff_vibrations_per_cm": [1354, 3739], "bonded_neighbours_Å": {"Si55": "Si81 2.37, Si47 2.37, Si42 2.38, Si54 2.41", "H79": "O95 0.96", "Si81": "C86 1.87, C90 1.87, C82 1.88, Si55 2.37", "O95": "H79 0.96, C94 1.42"}, "loewdin_charges_e": {"Si55": -0.03, "H79": 0.39, "Si81": 0.98, "O95": -0.53, "mean of all atoms": 0.04}, "gap_eV": {"r²SCAN+rVV10": 1.69, "HSE06-D3(BJ)": 2.12}, "dipole_e_Å": 0.28}, {"state": "the surface after the step", "is": "a minimum", "lengths_Å": {"Si81–Si55": 2.37}, "bonded_neighbours_Å": {"Si55": "Si47 2.36, Si81 2.37, Si42 2.37, Si54 2.41", "Si81": "C90 1.87, C82 1.87, C86 1.88, Si55 2.37"}, "loewdin_charges_e": {"Si55": -0.04, "Si81": 0.98, "mean of all atoms": 0.04}, "gap_eV": {"r²SCAN+rVV10": 1.69, "HSE06-D3(BJ)": 2.12}, "band_edges_from_the_vacuum_eV": {"r²SCAN+rVV10": {"highest_filled": -4.93, "lowest_empty": -3.25}, "HSE06-D3(BJ)": {"highest_filled": -5.19, "lowest_empty": -3.07}}, "dipole_e_Å": 0.24}, {"state": "the leaving gas", "is": "a molecule of CH₄O", "lengths_Å": {"H79–O95": 0.96}, "stiff_vibrations_per_cm": [1360, 3831], "bonded_neighbours_Å": {"H79": "O95 0.96", "O95": "H79 0.96, C94 1.42"}, "loewdin_charges_e": {"H79": 0.42, "O95": -0.55, "mean of all atoms": 0.05}, "homo_lumo_gap_eV": {"r²SCAN+rVV10": 6.43, "HSE06-D3(BJ)": 7.07}}]}, "structures": {"about": "Positions in Å of the reacting groups and the atoms that hold them, with the vacuum along +z. The slab is periodic in its plane, so two bonded atoms may be printed a cell apart. The minima and saddles are r²SCAN+rVV10's.", "the path's start": "Si42 6.87 9.43 13.71; Si47 9.59 12.15 13.73; Si54 10.36 8.66 14.94; Si55 8.66 10.35 14.93; H79 8.27 10.70 16.33; Si81 8.43 12.28 18.88; C82 10.12 11.52 18.78; H83 10.90 12.25 19.02; H84 10.33 11.14 17.77; H85 10.22 10.68 19.47; C86 8.19 13.64 17.63; H87 7.22 14.12 17.74; H88 8.95 14.42 17.76; H89 8.28 13.28 16.60; C90 8.12 12.97 20.59; H91 8.80 13.79 20.81; H92 8.26 12.20 21.35; H93 7.10 13.35 20.68; C94 6.04 11.22 18.17; O95 7.38 11.03 18.58; H96 5.46 10.33 18.43; H97 5.98 11.37 17.09; H98 5.57 12.09 18.66", "the saddle": "Si42 6.93 9.47 13.74; Si47 9.57 12.11 13.75; Si54 10.33 8.68 14.95; Si55 8.65 10.42 15.12; H79 6.75 10.26 16.39; Si81 8.33 11.45 17.73; C82 10.10 10.85 17.99; H83 10.53 11.39 18.84; H84 10.73 10.99 17.12; H85 10.11 9.78 18.23; C86 8.15 13.23 17.18; H87 7.13 13.57 17.36; H88 8.81 13.84 17.79; H89 8.38 13.42 16.13; C90 7.77 11.52 19.55; H91 8.52 12.08 20.11; H92 7.71 10.52 20.00; H93 6.82 12.02 19.70; C94 5.35 10.71 17.84; O95 6.71 10.48 17.35; H96 5.33 10.41 18.88; H97 4.68 10.09 17.24; H98 5.09 11.76 17.73", "the path's end": "Si42 6.89 9.45 13.80; Si47 9.58 12.13 13.74; Si54 10.38 8.63 14.91; Si55 8.70 10.36 15.05; H79 4.47 10.77 16.19; Si81 8.62 10.83 17.37; C82 10.38 10.86 18.02; H83 10.34 11.05 19.10; H84 10.98 11.66 17.58; H85 10.90 9.92 17.87; C86 7.86 12.51 17.68; H87 6.85 12.58 17.27; H88 7.81 12.72 18.75; H89 8.47 13.29 17.22; C90 7.74 9.42 18.24; H91 7.70 9.61 19.32; H92 8.28 8.49 18.09; H93 6.72 9.29 17.87; C94 4.61 11.18 18.08; O95 5.18 10.80 16.83; H96 5.42 11.19 18.81; H97 3.85 10.46 18.41; H98 4.17 12.18 18.04"}, "run_times": ["search for the step's paths with the learned potential PET-MAD and D3(BJ) (98 atoms): 3,260 s on 16 vCPUs (Intel Xeon).", "first guesses at the step's saddles with the learned potential PET-MAD and D3(BJ) (98 atoms): 519 s on 16 vCPUs (AMD EPYC).", "searches for saddles and their ends with a learned potential, and not DFT, 3 runs (98 atoms): 20 to 77 s each on one shared H100.", "turning groups about their bonds, with no energies: 4 s on 4 vCPUs (AMD EPYC).", "relaxations with a learned potential, and not DFT, 2 runs (92 to 98 atoms): 8 to 29 s each on one shared H100.", "checks of the proposed structures with the learned potential PET-MAD and D3(BJ), 2 runs (98 atoms): 55 to 242 s each on 8 vCPUs (AMD EPYC).", "r²SCAN+rVV10 relaxation in our DFT code, with the learned potential PET-MAD choosing the steps, 10 runs (80 to 98 atoms): 29 to 125 s each on 16 vCPUs (AMD EPYC).", "r²SCAN+rVV10 single point in our DFT code, with a search for lower electronic states, 13 runs (80 to 98 atoms): 55 to 216 s each on 16 vCPUs (AMD EPYC, Intel Xeon).", "r²SCAN+rVV10 relaxation of a molecule in our DFT code, with the learned potential PET-MAD choosing the steps, 3 runs (6 to 18 atoms): 28 to 40 s each on 8 vCPUs (AMD EPYC).", "r²SCAN+rVV10 single point of a molecule in our DFT code, with a search for lower electronic states, 3 runs (6 to 18 atoms): 22 to 50 s each on 8 vCPUs (AMD EPYC).", "r²SCAN+rVV10 search for saddles and their ends in our DFT code, with the learned potential PET-MAD choosing the steps (98 atoms): 751 s on 16 vCPUs (AMD EPYC).", "search for the lowest product with the learned potential PET-MAD and D3(BJ) (98 atoms): 342 s on 16 vCPUs (AMD EPYC).", "rev-vdW-DF2 single point of a molecule in our DFT code, with a search for lower electronic states, 2 runs (6 to 18 atoms): 18 to 39 s each on 8 vCPUs (AMD EPYC).", "RPBE single point of a molecule in our DFT code, with a search for lower electronic states, 2 runs (6 to 18 atoms): 10 to 22 s each on 8 vCPUs (AMD EPYC).", "HSE06-D3(BJ) single point of a molecule in our DFT code, with a search for lower electronic states, 2 runs (6 to 18 atoms): 18 to 59 s each on 8 vCPUs (AMD EPYC).", "ωB97M-V single point of a molecule in our DFT code, with a search for lower electronic states, 2 runs (6 to 18 atoms): 59 to 114 s each on 8 vCPUs (AMD EPYC).", "rev-vdW-DF2 single point in our DFT code, with a search for lower electronic states (80 atoms): 41 s on 16 vCPUs (AMD EPYC).", "RPBE single point in our DFT code, with a search for lower electronic states (80 atoms): 24 s on 16 vCPUs (AMD EPYC).", "HSE06-D3(BJ) single point in our DFT code, with a search for lower electronic states (80 atoms): 13 s on one H200.", "ωB97M-V single point in our DFT code, with a search for lower electronic states (80 atoms): 36 s on one H200.", "rev-vdW-DF2 single points on 4 structures in our DFT code, with a search for lower electronic states (98 atoms): 255 s on 16 vCPUs (AMD EPYC).", "RPBE single points on 4 structures in our DFT code, with a search for lower electronic states (98 atoms): 179 s on 16 vCPUs (AMD EPYC).", "HSE06-D3(BJ) single points on 4 structures in our DFT code, with a search for lower electronic states (98 atoms): 72 s on one H200.", "ωB97M-V single points on 4 structures in our DFT code, with a search for lower electronic states (98 atoms): 176 s on one H200.", "r²SCAN+rVV10 force constants by finite differences in our DFT code, 5 runs (80 to 98 atoms): 232 to 714 s each on 16 vCPUs (AMD EPYC).", "r²SCAN+rVV10 force constants by finite differences in our DFT code, 2 runs (6 to 18 atoms): 72 to 220 s each on 8 vCPUs (AMD EPYC).", "single points of a molecule or a capped cluster in HSE06-D3(BJ), ωB97M-V, r²SCAN+rVV10, in a triple-zeta basis, in our DFT code, 7 runs (6 to 32 atoms): 6 to 58 s each on 8 vCPUs (AMD EPYC, Intel Xeon).", "CCSD(T) of a molecule or a capped cluster in a triple-zeta basis, with MP2 in a quadruple-zeta one, in our DFT code, 2 runs (6 to 14 atoms): 9 to 60 s each on 8 vCPUs (AMD EPYC).", "CCSD(T) of a molecule or a capped cluster in a triple-zeta basis, with MP2 in a quadruple-zeta one, in our DFT code, 2 runs (18 to 26 atoms): 55 to 243 s each on 16 vCPUs (AMD EPYC).", "CCSD(T) of a molecule or a capped cluster in a triple-zeta basis, with MP2 in a quadruple-zeta one, in our DFT code, 3 runs (32 atoms): 165 to 202 s each on 32 vCPUs (AMD EPYC)."]}